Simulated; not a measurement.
{"formula": "Sr2CePtO6", "space_group": "C2/m", "property": "effective masses", "method": {"name": "r²SCAN without spin–orbit coupling or phonons, as the bare bands' conductivity masses, averaged over each edge's carriers at 300 K", "program": "The DFT code and BoltzTraP2 26.3.1"}, "notes": ["A carrier's mass is the harmonic mean over directions.", "The distance to the next band is the least at one k-point, among the states within 0.1 eV of the edge.", "Spin–orbit coupling on its heavy atoms can change the masses markedly.", "Values are capped at 50 mₑ. A heavier mass is only rough, and the interpolation's noise can make it far too light.", "Coordinates of k are in the reciprocal axes of the conventional cell.", "The remaining notes are on the crystal's structure and ground state.", "In our tests on compounds of Rh, Ir, Pd, Pt or Au with oxygen or a halogen, the gap in r²SCAN was typically 30 to 50% narrower than HSE06's, which may itself be too wide.", "With spin–orbit coupling a gap in r²SCAN is usually too narrow, so it needn't be nearer the real one than the gap without."], "caution": "Some of these results are doubtful; see the notes after them.", "structure": {"cell": {"a": 10.041, "b": 5.819, "c": 5.914, "beta": 125}, "sites": [["Sr", "4i", 0.2456, 0, 0.7338], ["Ce", "2a", 0, 0, 0], ["Pt", "2d", 0, 0.5, 0.5], ["O", "4i", 0.2632, 0, 0.1808], ["O", "8j", 0.0455, 0.2599, 0.3088]], "relaxed_in": "r²SCAN", "starting_structure": "a calculated one, made by putting other elements into a structure from the Materials Project or the Crystallography Open Database and relaxing it with the learned potential PET-OMat"}, "values": {"electron_mass_mₑ": "over 50", "electron_masses_by_direction_mₑ": {"at 9° from c": "over 50", "at 9° from the normal to the bc plane": "over 50", "along b": "over 50"}, "electron_density_of_states_mass_mₑ": "over 50", "conduction_bottom_at": "zone-boundary point k = (1, 0, −0.5)", "distance_to_the_next_conduction_band_eV": 0.1, "hole_mass_mₑ": 2.6, "hole_masses_by_direction_mₑ": {"at 3° from the normal to the bc plane": 1.6, "at 3° from c": 3.6, "along b": 3.8}, "hole_density_of_states_mass_mₑ": 5.9, "effective_density_of_valence_states_at_300_K_per_cm3": 3.6e+20, "valence_top_at": "zone-boundary point k = (1, 0, 0)", "distance_to_the_next_valence_band_eV": 0.01}, "ground_state": {"method": "r²SCAN", "program": "dft", "energy_above_hull_meV_per_atom": 6, "magnetic_order": "none"}, "notes_on_the_results": {"notes": ["The conduction band comes within 0.02 eV of its bottom at the zone-boundary point k = (1, 0, 0) too.", "Electrons, whose edge lies at the zone-boundary point k = (1, 0, −0.5): 1300 mₑ at 9° from c, 1800 at 9° from the normal to the bc plane and 1900 along b, with a harmonic mean of 1600. Their band comes within 0.02 eV of that edge at the zone-boundary point k = (1, 0, 0), where the gap counts as direct. Their density-of-states mass, with all bands and valleys, is 55 mₑ. At the edge's own wavevector, the next band lies 0.11 eV higher. Among the states within 0.1 eV of the edge, that vertical distance falls to about 0.10 eV.", "HSE06 puts the conduction bottom near k = (0.5, 0, −0.5), so the electrons' masses may differ from these.", "The gap of these bands, 1.67 eV, is well under HSE06's with spin–orbit coupling, 3.04, so their edges may be other states than the real ones, or have other shapes.", "The conduction band may be cerium's 4f, which r²SCAN misplaces.", "The remaining notes are on the crystal's structure and ground state.", "The crystal lies 6 meV per atom above another structure of this formula, one from Alexandria in space group P2_1/c."], "on_the_method": {"known_error": "We have no test on bands as narrow as its electrons', whose masses depend strongly on the functional, and whose real carriers often hop as small polarons."}}, "run_times": {"this_property": ["r²SCAN single point with band energies (10 atoms, 4×4×4 k-mesh, bands at 100 k-points): 26 s on 4 vCPUs (Intel Xeon).", "r²SCAN single point with band energies, 4 runs (10 atoms, 4×4×4 k-mesh): from 10 s (bands at 265 k-points) to 18 s (bands at 320 k-points) on 16 vCPUs (Intel Xeon), summing to 55 s.", "BoltzTraP2, band interpolation and Boltzmann transport (10 atoms, 9 bands, 620 irreducible k-points): 10 s on 4 vCPUs (AMD EPYC).", "Together these used 17 vCPU-minutes."]}}